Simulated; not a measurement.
{"material": "amorphous Sn₆₃In₃₇ oxide", "family": "amorphous oxide semiconductors", "design": {"base": "In", "second": "Sn", "second_percent": 63, "third": null, "third_percent": 0, "fourth": null, "fourth_percent": 0}, "nominal_atomic_percent": {"In": 13.14, "O": 64.48, "Sn": 22.38}, "method": "One cell of this glass, which learned potentials quenched from the melt and DFT then relaxed. One cell's values scatter about the glass's. Springs kept the hot anions from pairing. So fast a quench leaves more disorder than a real glass has, and the composition may really crystallise or unmix. VASP then calculated the cells in r²SCAN+rVV10 at one k-point, without spin. A cell counts as relaxed if no force is over 0.15 eV/Å. A learned potential proposes how the ions follow a strain or a field, and directions in which it slides are pinned. That can leave one cell's modulus a fifth too high. The moduli are Voigt's averages, an upper bound. Neighbours are counted within 1.32 times the cation's usual distance to its three nearest anions, and their means are over the cations. The mean bond length averages each kind of bond's median. The formation energy is from the elements' crystals and molecules, whose runs had their own cutoff and k-meshes, with no correction. The electrons' responses are plain r²SCAN's. ε∞ is from our DFT code, by perturbation theory on a 3×3×3 mesh, with the cells as VASP had relaxed them. The ions' part of κ is VASP's, with Born charges from a finite field at one k-point. The spectrum is VASP's, of independent electrons on a 3×3×3 mesh, with the empty bands raised by HSE06's shift. Tauc's line is fitted where α is 30,000 to 200,000 per cm, and no gap is given where it ends well below the cells' lowest transitions. The index is at 633 nm, from our DFT code's ε∞, with that spectrum's dispersion.", "check_against_measurements": {"summary": "Against measurements on dense films and bulk glasses of oxides and oxynitrides, this method's mean error, and its root-mean-square error in a change, were: density 1% low and 5% (45 cases); Young's modulus 18% low and 21% (29 cases); index 1% high and 3% (34 cases); dielectric constant κ 3% low and 37% (76 cases); Tauc gap 13% low and 23% (31 cases, and 1 with no value). Over amorphous materials of all sorts, they were 1% high and 2% for 50 bond lengths, and 1% high and 13% for 53 coordination numbers. No formation energy or thermal conductivity was compared. Those cases had ε∞ from VASP's finite field at one k-point, so the index and κ with our DFT code's ε∞ haven't been compared with measurements.", "properties": {"density": {"bar": "met", "least_change_taken_as_resolved": "12%"}, "Young's modulus": {"bar": "missed, with an error in a change of 21% (23% among films), against a bar of 11% and 64% for predicting no change", "least_change_taken_as_resolved": "26%"}, "refractive index": {"bar": "missed, with an error in a change of 4.1% among films, against a bar of 3.5% and 19% for predicting no change", "least_change_taken_as_resolved": "7%"}, "dielectric constant κ": {"bar": "missed, with an error in a change of 37% (45% among films), against a bar of 15% and 90% for predicting no change", "least_change_taken_as_resolved": "57%"}, "mean bond length": {"bar": "missed, with an error in a change of 2.7% among films, against a bar of 2% and 22% for predicting no change", "least_change_taken_as_resolved": "4%"}, "mean coordination number": {"bar": "missed, with an error in a change of 13% (15% among films), against a bar of 10% and 69% for predicting no change", "least_change_taken_as_resolved": "17%"}}}, "atoms_in_the_cell": {"In": 14, "O": 65, "Sn": 22}, "density_g_per_cm3": 6.753, "youngs_modulus_gpa": 138.276, "mean_coordination": 5.833, "mean_bond_length_angstrom": 2.108, "formation_energy_ev_per_atom": -1.781, "static_dielectric_constant": 15.545, "refractive_index": 2.155, "bulk_modulus_gpa": 129.166, "shear_modulus_gpa": 52.315, "electronic_dielectric_constant": 4.396, "hse06_gap_between_levels_at_gamma_ev": 2.286, "failures": [], "structure_from_the_learned_potential": {"cubic_cell_side_angstrom": 10.898, "positions_angstrom": {"In": [[1.153, 7.508, 4.875], [9.213, 5.506, 2.64], [1.193, 0.399, 5.016], [9.431, 5.717, 6.672], [3.762, 7.493, 9.913], [2.824, 2.715, 3.041], [6.584, 6.945, 4.278], [1.301, 2.894, 7.749], [1.425, 5.112, 10.84], [1.584, 6.694, 7.902], [7.112, 3.248, 4.563], [6.017, 3.843, 1.626], [4.554, 4.37, 8.667], [7.388, 9.674, 9.526]], "O": [[5.763, 8.743, 5.16], [1.564, 3.634, 1.41], [4.116, 4.165, 2.35], [8.972, 3.559, 0.425], [9.533, 3.386, 3.445], [0.401, 4.623, 6.833], [7.473, 10.251, 3.737], [0.447, 9.321, 9.041], [2.91, 8.455, 8.267], [9.241, 10.89, 10.038], [2.298, 7.043, 3.149], [2.625, 6.669, 0.757], [10.402, 5.698, 4.493], [6.903, 0.747, 9.463], [0.753, 10.22, 6.724], [1.789, 9.531, 0.87], [3.788, 10.797, 9.706], [8.728, 10.896, 7.403], [5.18, 0.157, 6.054], [10.253, 8.629, 0.721], [2.603, 1.133, 7.292], [4.447, 8.613, 0.559], [4.768, 6.013, 7.158], [8.617, 3.799, 6.027], [10.237, 0.012, 3.738], [7.208, 4.911, 3.165], [5.316, 5.786, 0.703], [0.841, 2.103, 3.741], [5.954, 7.738, 9.599], [7.184, 9.414, 0.783], [2.772, 1.17, 1.52], [0.075, 8.371, 3.356], [3.646, 2.878, 10.127], [8.059, 6.351, 0.315], [5.336, 0.758, 0.725], [8.857, 8.302, 8.868], [8.861, 9.067, 5.639], [10.787, 7.48, 6.762], [7.538, 1.383, 5.611], [6.528, 3.084, 10.618], [4.683, 6.033, 4.269], [9.289, 5.656, 8.846], [2.428, 6.536, 6.073], [6.318, 2.155, 2.921], [1.26, 0.75, 9.634], [10.845, 2.071, 6.253], [6.656, 9.094, 7.591], [10.704, 6.113, 1.232], [2.347, 9.458, 4.716], [4.739, 10.349, 2.771], [5.115, 3.474, 5.33], [0.07, 1.231, 0.905], [2.995, 5.648, 9.236], [2.211, 4.151, 4.523], [8.739, 2.781, 8.781], [3.155, 3.689, 7.075], [6.52, 5.201, 8.744], [0.895, 3.448, 9.653], [7.541, 6.525, 6.169], [5.534, 7.578, 2.577], [3.245, 1.207, 4.622], [8.314, 7.45, 3.113], [0.689, 6.751, 9.753], [5.327, 2.435, 7.984], [8.388, 1.023, 1.578]], "Sn": [[8.404, 1.726, 10.533], [3.705, 10.392, 0.936], [1.072, 7.755, 1.683], [7.126, 10.224, 5.954], [4.243, 1.949, 6.331], [9.18, 9.169, 3.643], [2.176, 10.327, 8.342], [3.71, 5.064, 5.637], [6.381, 7.046, 7.715], [6.591, 0.242, 2.188], [4.229, 9.949, 4.633], [6.369, 7.564, 0.779], [5.104, 1.526, 9.769], [1.825, 2.189, 0.055], [3.983, 6.211, 2.339], [7.989, 4.528, 9.853], [0.215, 3.823, 4.887], [10.062, 1.662, 2.606], [10.011, 9.283, 7.426], [0.09, 10.337, 10.766], [8.882, 1.993, 6.956], [9.725, 7.123, 10.284]]}}, "structure_relaxed_by_dft": {"cubic_cell_side_angstrom": 10.895, "positions_angstrom": {"In": [[1.142, 7.483, 4.868], [9.214, 5.496, 2.632], [1.185, 0.393, 5.0], [9.434, 5.711, 6.673], [3.777, 7.488, 9.91], [2.825, 2.716, 3.038], [6.585, 6.927, 4.275], [1.311, 2.888, 7.753], [1.44, 5.113, 10.839], [1.593, 6.684, 7.896], [7.121, 3.241, 4.563], [6.014, 3.848, 1.632], [4.563, 4.364, 8.67], [7.395, 9.676, 9.52]], "O": [[5.755, 8.717, 5.168], [1.55, 3.635, 1.415], [4.103, 4.167, 2.324], [8.966, 3.565, 0.442], [9.503, 3.377, 3.468], [0.408, 4.619, 6.833], [7.458, 10.237, 3.736], [0.451, 9.314, 9.038], [2.911, 8.451, 8.266], [9.236, 10.89, 10.045], [2.306, 7.054, 3.149], [2.622, 6.682, 0.752], [10.41, 5.694, 4.481], [6.899, 0.751, 9.47], [0.758, 10.222, 6.719], [1.783, 9.535, 0.885], [3.773, 10.797, 9.707], [8.743, 10.893, 7.414], [5.179, 0.153, 6.041], [10.245, 8.626, 0.719], [2.619, 1.129, 7.296], [4.451, 8.622, 0.559], [4.767, 6.021, 7.156], [8.6, 3.8, 6.049], [10.224, 0.011, 3.723], [7.209, 4.911, 3.162], [5.315, 5.796, 0.692], [0.835, 2.105, 3.728], [5.966, 7.741, 9.598], [7.189, 9.424, 0.792], [2.76, 1.172, 1.519], [0.071, 8.366, 3.353], [3.63, 2.868, 10.112], [8.057, 6.351, 0.316], [5.324, 0.762, 0.728], [8.859, 8.298, 8.863], [8.869, 9.075, 5.628], [10.783, 7.472, 6.759], [7.543, 1.374, 5.612], [6.515, 3.093, 10.615], [4.685, 6.015, 4.259], [9.284, 5.65, 8.846], [2.436, 6.537, 6.067], [6.311, 2.156, 2.924], [1.245, 0.753, 9.619], [10.843, 2.064, 6.252], [6.661, 9.098, 7.584], [10.708, 6.11, 1.236], [2.339, 9.45, 4.712], [4.727, 10.35, 2.78], [5.122, 3.469, 5.325], [0.059, 1.234, 0.902], [3.001, 5.642, 9.236], [2.213, 4.153, 4.519], [8.736, 2.78, 8.788], [3.161, 3.688, 7.074], [6.525, 5.202, 8.735], [0.883, 3.455, 9.652], [7.551, 6.532, 6.17], [5.527, 7.581, 2.584], [3.232, 1.219, 4.623], [8.308, 7.44, 3.104], [0.689, 6.744, 9.744], [5.331, 2.425, 7.979], [8.375, 1.031, 1.579]], "Sn": [[8.397, 1.73, 10.533], [3.699, 10.392, 0.942], [1.07, 7.755, 1.681], [7.125, 10.22, 5.944], [4.246, 1.947, 6.321], [9.168, 9.161, 3.632], [2.178, 10.323, 8.336], [3.714, 5.059, 5.636], [6.38, 7.05, 7.708], [6.582, 0.245, 2.192], [4.226, 9.92, 4.638], [6.373, 7.575, 0.79], [5.095, 1.521, 9.765], [1.809, 2.189, 0.055], [3.981, 6.212, 2.334], [7.985, 4.531, 9.857], [0.226, 3.82, 4.889], [10.051, 1.67, 2.602], [10.014, 9.277, 7.417], [0.089, 10.332, 10.76], [8.887, 1.988, 6.961], [9.723, 7.118, 10.277]]}}, "run_times": ["melt and quench on the learned potential PET-MAD-S 1.6, 2 runs (104 atoms): 8,827 to 8,857 s each on 4 vCPUs (AMD EPYC).", "r²SCAN response to a field in our DFT code, 4 runs (96 to 104 atoms): 28 to 30 s each on one H100."]}